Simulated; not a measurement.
{"material": "Na on c-BN(110)", "family": "contacts to nitride semiconductors", "design": {"semiconductor": "c-BN", "face": "(110)", "contact": "Na"}, "name": "Na on c-BN(110)", "semiconductor": "c-BN", "semiconductor_face": "(110)", "contact": "Na", "contact_structure": "bcc", "contact_space_group": "Im-3m", "spin": "none, so any magnetic order is left out", "terminating_element": null, "segregated_element": null, "method": "Periodic cells of alternating semiconductor and contact, each with two interfaces and its own orientation of the contact, which takes the strain. The learned potential PET-MAD chose each cell's endings and arrangement. Our DFT code then relaxed all but the semiconductor's middle in r²SCAN (PAW, 480 eV). A barrier joins r²SCAN's Fermi level to the bulk's HSE06 band edges through the electrostatic potential in that middle, with spin–orbit coupling in the valence edge. It and the interface energy are means of the cell's two interfaces. The interface energy is against the bulk semiconductor and the strained contact, whose strain energy is the learned potential's, at the chemical potentials given, which are in the middle of any range that is left free, and against the pure element for any added atoms. That with no reservoir has each cell at the potentials that favour it least, of those that the two crystals allow. A relaxation has settled once its forces are under 0.12 eV/Å and the next step promises under 0.03 eV, or once they are under 0.35 eV/Å and two steps have gained under 0.03 eV.", "check_against_measurements": {"summary": "This method failed its comparison with measurements on such contacts. Against published electron barriers of 13 contacts on GaN and AlN, it was 1.16 eV off (root mean square), though studies of n-type and p-type layers differ by more than that among themselves. Within one study, the difference between two contacts was 1.00 eV off, which is worse than the 0.42 eV of predicting none. AlGaN₂, BN, most compounds and interface energies are unchecked. That comparison came before the search was made to favour stoichiometric faces, and a rerun of most of its cases was still worse than predicting none. The calculated gaps of GaN and AlN are 3.15 and 5.61 eV, against a measured 3.43 (Liu et al., MRS Proceedings) and 6.02 (Physical Review B 82, 075208, 2010). So these values are this method's, and aren't known to be a real contact's.", "properties": {}}, "notes": ["with one cell, the barrier is that of the arrangement found, and another search could give a different one", "every interface is clean and at 0 K; the search lets the outer 3 to 4 Å of each crystal mix, which for a reactive metal can take up most or all of the contact, as that may be only 11 Å thick", "the search is short and can miss the lowest arrangement, and the barriers have no image lowering or band bending", "the k-mesh is shifted to leave out the zone's centre, so states at a band's very edge aren't sampled; a negative barrier means that the Fermi level lies in the band, and its size is rough", "VASP supplied the band edges' small steps from the k-mesh to the true extrema, and the spin–orbit shift", "in choosing the cells, any more or less N than a stoichiometric face has was priced at whichever end of the semiconductor's range of chemical potentials favours it least"], "electron_barrier_eV": 1.34, "hole_barrier_eV": 4.44, "hse06_band_gap_eV": 5.78, "interface_energy_J_per_m2": 2.82, "interface_energy_with_no_reservoir_J_per_m2": 2.82, "values_are": "means over the cells", "cells_without_a_result": 0, "barrier_standard_error_eV": 0.27, "barrier_standard_error_is": "from the 0.27 eV by which such a contact's cells usually scatter", "chemical_potentials_against_the_elements_eV": {"B": -1.32, "N": -1.32, "Na": 0.0}, "cells": [{"contact_face": "(110)", "contact_strains_percent": [4.8, 4.8], "area_angstrom2": 27.7, "formula": "B48N48Na10", "electron_barrier_eV": 1.34, "hole_barrier_eV": 4.44, "interface_energy_J_per_m2": 2.82, "k_mesh": [6, 4, 1], "largest_force_eV_per_angstrom": 0.106, "relaxation_settled": true, "thickest_mixed_layer_angstrom": 0.0, "contact_atoms": 10, "contact_atoms_over_3.6_angstrom_from_the_semiconductors": 6, "structure_from_the_learned_potential": {"lattice_angstrom": [[2.555, 3.613, 0.0], [-5.11, 3.613, 0.0], [-2.684, 1.837, 35.309]], "species": ["Na", "Na", "Na", "Na", "N", "N", "N", "B", "B", "B", "N", "N", "N", "B", "B", "B", "N", "N", "N", "B", "B", "B", "N", "N", "N", "B", "B", "B", "N", "N", "N", "B", "B", "B", "N", "N", "N", "B", "B", "B", "N", "N", "N", "B", "B", "B", "N", "N", "N", "B", "B", "B", "N", "N", "N", "B", "B", "B", "N", "N", "N", "B", "B", "B", "N", "N", "N", "B", "B", "B", "B", "B", "B", "N", "N", "N", "B", "N", "B", "N", "B", "N", "B", "B", "B", "N", "N", "N", "B", "B", "B", "N", "N", "N", "B", "B", "B", "N", "N", "N", "Na", "Na", "Na", "Na", "Na", "Na"], "cartesian_positions_angstrom": [[-1.246, 1.55, -14.788], [-2.541, 5.166, -14.728], [0.015, 3.38, -11.912], [-3.826, 3.352, -11.746], [-2.548, 6.216, -9.616], [-2.564, 2.597, -9.625], [-0.003, 2.602, -9.612], [-1.284, 1.944, -9.347], [1.281, 1.952, -9.338], [-1.279, 5.551, -9.327], [-3.833, 4.462, -8.338], [1.27, 4.462, -8.34], [-1.282, 4.452, -8.333], [2.552, 3.588, -8.306], [-0.004, 3.58, -8.304], [-2.56, 3.579, -8.308], [-2.557, 6.303, -7.029], [-2.56, 2.688, -7.031], [0.0, 2.689, -7.029], [1.276, 1.795, -6.978], [-1.28, 5.406, -6.979], [-1.278, 1.796, -6.98], [-3.833, 4.504, -5.746], [-1.28, 4.504, -5.747], [1.273, 4.505, -5.746], [-0.001, -0.005, -5.73], [-2.557, 3.607, -5.731], [-0.002, 3.604, -5.729], [-2.556, 2.706, -4.475], [0.001, 2.702, -4.473], [-2.554, 6.319, -4.474], [1.281, 1.806, -4.456], [-1.279, 1.806, -4.454], [-1.277, 5.419, -4.456], [-1.278, 4.517, -3.194], [-3.832, 4.517, -3.194], [-1.278, 0.903, -3.194], [-2.555, 3.613, -3.194], [-5.11, 3.613, -3.194], [0.0, 3.613, -3.194], [-2.555, 2.71, -1.916], [-2.555, 6.323, -1.916], [0.0, 2.71, -1.916], [-1.278, 5.42, -1.916], [1.278, 1.807, -1.916], [-1.278, 1.807, -1.916], [-1.278, 4.517, -0.639], [-3.832, 4.517, -0.639], [-1.278, 0.903, -0.639], [-2.555, 3.613, -0.639], [0.0, 0.0, -0.639], [0.0, 3.613, -0.639], [-2.555, 2.71, 0.639], [-2.555, 6.323, 0.639], [0.0, 2.71, 0.639], [-1.278, 5.42, 0.639], [-3.832, 5.42, 0.639], [-1.278, 1.807, 0.639], [-1.278, 4.517, 1.916], [-3.832, 4.517, 1.916], [-1.278, 0.903, 1.916], [-2.555, 3.613, 1.916], [-5.11, 3.613, 1.916], [0.0, 3.613, 1.916], [-2.555, 2.71, 3.194], [-2.555, 6.323, 3.194], [0.0, 2.71, 3.194], [-1.278, 5.42, 3.194], [1.278, 1.807, 3.194], [-1.278, 1.807, 3.194], [0.0, 3.611, 4.458], [-2.555, 3.61, 4.457], [0.0, -0.004, 4.459], [-3.834, 4.51, 4.472], [-1.278, 0.896, 4.471], [-1.278, 4.51, 4.473], [1.274, 1.799, 5.731], [-0.003, 2.698, 5.749], [-1.276, 1.797, 5.729], [-2.558, 6.31, 5.751], [-1.278, 5.414, 5.73], [-2.554, 2.696, 5.748], [-0.002, 3.604, 6.981], [0.0, -0.009, 6.98], [-2.558, 3.601, 6.979], [1.276, 4.495, 7.027], [-3.833, 4.498, 7.031], [-1.282, 4.495, 7.027], [-1.276, 1.778, 8.3], [-3.829, 5.395, 8.307], [-1.282, 5.39, 8.303], [-2.557, 2.644, 8.333], [0.001, 2.653, 8.337], [-2.553, 6.272, 8.34], [-2.555, 3.743, 9.326], [-0.004, 3.755, 9.337], [0.007, 0.148, 9.341], [1.276, 4.412, 9.608], [-3.821, 4.412, 9.614], [-1.286, 4.406, 9.619], [-2.613, 5.154, 11.757], [-1.329, 1.575, 11.912], [-3.91, 3.368, 14.739], [-0.043, 3.358, 14.793], [-2.644, 5.183, 17.64], [-1.359, 1.567, 17.675]]}, "structure_relaxed_in_r2scan": {"lattice_angstrom": [[2.555, 3.613, 0.0], [-5.11, 3.613, 0.0], [-2.629, 1.838, 35.864]], "species": ["Na", "Na", "Na", "Na", "N", "N", "N", "B", "B", "B", "N", "N", "N", "B", "B", "B", "N", "N", "N", "B", "B", "B", "N", "N", "N", "B", "B", "B", "N", "N", "N", "B", "B", "B", "N", "N", "N", "B", "B", "B", "N", "N", "N", "B", "B", "B", "N", "N", "N", "B", "B", "B", "N", "N", "N", "B", "B", "B", "N", "N", "N", "B", "B", "B", "N", "N", "N", "B", "B", "B", "B", "B", "B", "N", "N", "N", "B", "N", "B", "N", "B", "N", "B", "B", "B", "N", "N", "N", "B", "B", "B", "N", "N", "N", "B", "B", "B", "N", "N", "N", "Na", "Na", "Na", "Na", "Na", "Na"], "cartesian_positions_angstrom": [[-1.3, 1.512, -14.892], [-2.574, 5.139, -14.789], [0.01, 3.275, -11.994], [-3.816, 3.286, -11.819], [-2.546, 6.275, -9.59], [-2.558, 2.658, -9.589], [0.004, 2.663, -9.592], [-1.276, 1.998, -9.36], [1.285, 1.997, -9.363], [-1.276, 5.603, -9.341], [-3.83, 4.511, -8.321], [1.28, 4.51, -8.322], [-1.278, 4.504, -8.315], [2.559, 3.625, -8.346], [0.003, 3.622, -8.343], [-2.557, 3.622, -8.344], [-2.554, 6.328, -7.021], [-2.554, 2.715, -7.021], [0.002, 2.715, -7.022], [1.278, 1.813, -7.011], [-1.277, 5.427, -7.006], [-1.276, 1.813, -7.01], [-3.829, 4.516, -5.746], [-1.274, 4.517, -5.744], [1.282, 4.516, -5.745], [0.004, -0.0, -5.747], [-2.552, 3.614, -5.746], [0.003, 3.614, -5.747], [-2.555, 2.711, -4.467], [0.002, 2.71, -4.468], [-2.554, 6.325, -4.467], [1.279, 1.808, -4.469], [-1.277, 1.809, -4.468], [-1.277, 5.422, -4.467], [-1.278, 4.517, -3.194], [-3.832, 4.517, -3.194], [-1.278, 0.903, -3.194], [-2.555, 3.613, -3.194], [-5.11, 3.613, -3.194], [0.0, 3.613, -3.194], [-2.555, 2.71, -1.916], [-2.555, 6.323, -1.916], [0.0, 2.71, -1.916], [-1.278, 5.42, -1.916], [1.278, 1.807, -1.916], [-1.278, 1.807, -1.916], [-1.278, 4.517, -0.639], [-3.832, 4.517, -0.639], [-1.278, 0.903, -0.639], [-2.555, 3.613, -0.639], [0.0, 0.0, -0.639], [0.0, 3.613, -0.639], [-2.555, 2.71, 0.639], [-2.555, 6.323, 0.639], [0.0, 2.71, 0.639], [-1.278, 5.42, 0.639], [-3.832, 5.42, 0.639], [-1.278, 1.807, 0.639], [-1.278, 4.517, 1.916], [-3.832, 4.517, 1.916], [-1.278, 0.903, 1.916], [-2.555, 3.613, 1.916], [-5.11, 3.613, 1.916], [0.0, 3.613, 1.916], [-2.555, 2.71, 3.194], [-2.555, 6.323, 3.194], [0.0, 2.71, 3.194], [-1.278, 5.42, 3.194], [1.278, 1.807, 3.194], [-1.278, 1.807, 3.194], [0.0, 3.616, 4.467], [-2.556, 3.614, 4.468], [-0.0, 0.002, 4.467], [-3.833, 4.518, 4.468], [-1.277, 0.906, 4.468], [-1.279, 4.517, 4.467], [1.277, 1.807, 5.748], [0.001, 2.711, 5.744], [-1.277, 1.808, 5.747], [-2.556, 6.323, 5.744], [-1.278, 5.421, 5.744], [-2.555, 2.71, 5.745], [0.001, 3.62, 7.01], [-0.001, 0.006, 7.009], [-2.554, 3.62, 7.007], [1.278, 4.522, 7.022], [-3.833, 4.52, 7.02], [-1.277, 4.522, 7.019], [-1.276, 1.816, 8.342], [-3.83, 5.43, 8.346], [-1.282, 5.426, 8.344], [-2.557, 2.696, 8.315], [0.0, 2.703, 8.322], [-2.554, 6.318, 8.32], [-2.556, 3.797, 9.339], [-0.001, 3.803, 9.36], [0.005, 0.191, 9.362], [1.277, 4.47, 9.59], [-3.826, 4.468, 9.592], [-1.282, 4.462, 9.589], [-2.566, 5.092, 11.808], [-1.298, 1.483, 11.98], [-3.879, 3.326, 14.757], [-0.049, 3.332, 14.857], [-2.631, 5.163, 17.855], [-1.343, 1.55, 17.938]]}}], "run_times": ["structure search with the learned potential PET-MAD (106 atoms): 583 s on 16 vCPUs (AMD EPYC).", "r²SCAN relaxation in our DFT code (106 atoms): 138 s on 16 vCPUs (AMD EPYC).", "r²SCAN single point in our DFT code (106 atoms): 190 s on 16 vCPUs (Intel Xeon)."]}